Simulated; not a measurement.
{"formula": "MgCd2Se2S", "space_group": "Cmc2_1", "property": "point defect", "of": {"defect": "N on Se's site"}, "method": {"name": "HSE06 supercell at one k-point, with the atoms held where r²SCAN+rVV10 left them after a search in PBEsol, and corrected for its size", "program": "VASP 6.6.1, with our DFT code for the band gap and the permittivities, and pydefect 0.10.1 for the correction", "known_error": "Only two deep acceptors' levels were checked, which were 0.06 and 0.13 eV deeper than measured; it binds localised holes less deeply than our study in r²SCAN, by up to 2 eV in the widest gaps."}, "notes": ["Charges from +1 to −1 were calculated, in a supercell of 48 atoms whose images lie 10.0 Å apart. There, at one mean-value k-point, away from Γ, VASP relaxed nine defect structures with PBEsol, and then, with r²SCAN+rVV10, the best at each charge that the defect held. A relaxation stops, often at its first step in the second functional, once it is predicted to gain under 4 meV more in the first or 8 meV in the second, and that gain is counted. One that runs out of steps may have up to 50 meV left. The size correction (after Kumagai and Oba) uses a static permittivity of 8.1 to 8.7 by axis.", "Only the nearest neighbours are listed, so longer bonds may be left out.", "The remaining notes are on the crystal's structure and ground state.", "The gap in r²SCAN+rVV10 is typically 20 to 30% too narrow, by our tests."], "caution": "Some of these results are doubtful; see the notes after them.", "structure": {"cell": {"a": 12.679, "b": 7.286, "c": 6.844}, "sites": [["Mg", "4a", 0, 0.153, 0], ["Cd", "8b", 0.1608, 0.3266, 0.4818], ["Se", "8b", 0.1607, 0.327, 0.869], ["S", "4a", 0, 0.1538, 0.3571]], "relaxed_in": "r²SCAN+rVV10", "starting_structure": "a calculated one from the Alexandria database"}, "values": {"host_band_gap_eV": 2.46, "stable_charges": [0, -1], "further_charges_may_be_stable": true, "transition_levels": [{"charges": "0/-1", "above_valence_band_eV": 0.51, "below_conduction_band_eV": 1.95}]}, "ground_state": {"method": "r²SCAN+rVV10", "program": "our DFT code", "energy_above_hull_meV_per_atom": 42, "magnetic_order": "none"}, "notes_on_the_results": {"notes": ["VASP then ran HSE06 on three of the defect's structures and on the perfect cell, with the atoms held. Those are the states that were stable in r²SCAN or might become so, and the hybrid hasn't tested any other charge. The valence-band top is the perfect cell's highest level, moved by r²SCAN's step from its k-point to the true top, and the gap of 2.5 eV is HSE06's by our DFT code.", "As the Fermi level rises through the gap, the defect's charge goes from 0 to −1. (0/−1) lies 0.51 eV above the valence-band top and 1.95 eV below the conduction-band bottom. No positive state was found to be stable in the gap (but no starting structure put a second hole into the first one's distortion).", "Counting from the valence-band top, the study from r²SCAN+rVV10's energies, in the same gap, has (0/−1) at 0.63 eV. That study's energy at a charge of 0 isn't plain r²SCAN's, whose self-interaction tends to spread a carrier. The trapped hole's energy is taken from its orbital, as calculated in the same structure without that carrier.", "At a charge of −1, it has 1 Mg at 2.01 Å and 3 Cd at 2.19 Å, where Se had 1 Mg at 2.56 Å and 3 Cd at 2.64 Å. At a charge of 0, with one unpaired electron and 69% of the atoms' spin on one N, it has 1 Mg at 2.06 Å and 3 Cd at 2.23 to 2.30 Å, where Se had 1 Mg at 2.56 Å and 3 Cd at 2.64 Å.", "With self-interaction taken out, the study in r²SCAN traps a hole 0.63 eV from the valence-band top, at a charge of 0. Methods can differ by half an eV or more on such a carrier, even on one structure.", "At a charge of +1 at least one starting structure didn't settle, or rearranged the whole cell, and is left out.", "HSE06 often makes so wide a gap too narrow, by a few tenths of an eV or, in the widest, by over 2 eV, so levels may lie further from one edge or both than is given, and one just inside the true gap may be missed."]}, "run_times": {"this_property": ["Our DFT code, r²SCAN single point, 2 runs (12 atoms): 14 s (36 k-points) and 30 s (120 k-points) on 4 vCPUs (AMD EPYC).", "Our DFT code, r²SCAN single point with band energies, 2 runs (12 atoms, 36 k-points): 13 s (bands at 4 k-points) and 38 s (bands at 55 k-points) on 4 vCPUs (AMD EPYC).", "Our DFT code, HSE06 single point with band energies (12 atoms, 36 k-points, bands at 1 k-point): 86 s on 16 vCPUs (AMD EPYC).", "Our DFT code, r²SCAN single point with band energies (12 atoms, 64 k-points, bands at 4 k-points): 12 s on 4 vCPUs (AMD EPYC 9R45).", "Our DFT code, r²SCAN DFPT Γ-point phonons, permittivity and Born charges with their ground state (12 atoms, 60 k-points, 5×5×5 k-mesh for the density and further k-points of its own for the field's response): 7.2 min on 4 vCPUs (Intel Xeon 6975P-C).", "pydefect, finite-size charge corrections, 18 runs: 2 to 5 s each on 4 vCPUs (AMD EPYC), summing to 46 s.", "Its runs, timed or not, include those on the perfect crystal, and the semilocal search for the defect's structures."]}}